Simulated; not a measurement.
{"material": "amorphous Al₀.₇Ti₀.₃O₁.₆₅ on 4H-SiC", "family": "amorphous insulators on GaN and silicon carbide", "design": {"channel": "4H-SiC", "host": "Al", "guest": "Ti", "share": 0.3, "nitrogen": 0}, "what": "one periodic stack of amorphous Al₀.₇Ti₀.₃O₁.₆₅ and 4H-SiC(0001), with two interfaces", "formula": "Al28Ti12C120H24O78Si120", "method": "Quenched from the melt with the learned potential PET-MAD, and partly relaxed in r²SCAN with the channel's inner planes held. The barriers use this stack's line-up, HSE06 edges for the channel, and dielectric-dependent PBE0 edges for the vibrating glass. The channel is two mirrored halves, whose backs are capped with hydrogen and face each other across a gap.", "check_against_measurements": {"summary": "Barriers for holes were compared with 18 photoemission values from three groups, mostly of simple oxides on GaN. A change of insulator within one group's values was 0.63 eV off, against 1.03 eV for predicting no change, but among the metal oxides alone it was hardly better than predicting no change. Barriers for electrons failed the same check (1.6 eV off, no better than no change), and oxynitrides, the interface's own dipole and the other properties are unchecked.", "properties": {"barrier for holes": {"bar": "missed, with an error in a change of 0.63 eV, where 0.5 was allowed and predicting no change gives 1.03", "least_change_taken_as_resolved": "0.65 eV"}}, "failed": {"barrier for electrons": "an error in a change of 1.63 eV, against a bar of 0.50 and 1.60 for predicting no change"}}, "known_limit": "Against 12 measured cases on GaN and SiC, ten of this method's conduction edges were within about 0.8 eV, as often high as low. MgO's was about 3 eV too low, and that of an oxide of Al and Ti 1.5 eV too high. So a change in the barrier for electrons between insulators was no better than predicting none.", "caveats": ["By our own rule, a cell is partly crystallised if its cations' strongest Bragg peak is over half a perfect crystal's. Glassy ones have 0.15 to 0.4 of it, and some lie between.", "The hybrid's gaps of these glasses can miss those of real films by about 2 eV either way. Silica's is 9.9 eV against a measured 8.9 (Afanas'ev and Stesmans, 2000), and MgO's barriers on GaN are 2.3 eV for holes and 0.1 for electrons, against a measured 1.2 and 2.8 (Supardan and colleagues, 2019)."], "why_null": "On GaN, this method put the conduction edge about 3 eV too low for MgO, and 1.5 eV too high for an oxide of Al and Ti, so it gives no barrier for electrons for insulators like those.", "against_photoemission": "This very pair wasn't compared. In the check's Al₂O₃ on 4H-SiC, the insulator's conduction edge over the channel's valence edge is 0.82 eV below one group's measured value, and the barrier for holes is 0.71 eV above one group's measured value. This design may miss by another amount.", "quench_ps": 13.8, "partly_crystallised": false, "strongest_bragg_peak_of_the_cations": 0.254, "barriers_ev": {"electrons": null, "holes": 3.15}, "r2scan_gap_at_one_k_point_ev": 0.977, "largest_force_left_ev_angstrom": 0.081, "structure_from_learned_potential": {"lattice_angstrom": [[9.228, 5.328, 0.0], [-9.228, 5.328, 0.0], [0.0, 0.0, 44.604]], "sites_fractional": [["Si", 0.996, 0.5044, 0.6143], ["Si", 0.1687, 0.841, 0.6135], ["Si", 0.991, 0.9956, 0.6176], ["Si", 0.1618, 0.3393, 0.6139], ["Si", 0.336, 0.6672, 0.6141], ["Si", 0.3365, 0.1725, 0.614], ["Si", 0.4951, 0.5002, 0.6134], ["Si", 0.6638, 0.8363, 0.6138], ["Si", 0.4997, 0.0017, 0.6144], ["Si", 0.6651, 0.3388, 0.6144], ["Si", 0.8291, 0.6681, 0.6135], ["Si", 0.8369, 0.1746, 0.617], ["C", 0.1672, 0.6703, 0.6016], ["C", 0.3345, 0.0054, 0.5995], ["C", 0.1628, 0.1671, 0.6033], ["C", 0.3308, 0.5001, 0.599], ["C", 0.4982, 0.8356, 0.5999], ["C", 0.4995, 0.3365, 0.5994], ["C", 0.6631, 0.6675, 0.5999], ["C", 0.8327, 0.0052, 0.6012], ["C", 0.6677, 0.171, 0.6018], ["C", 0.8313, 0.5034, 0.5998], ["C", 0.9979, 0.8349, 0.6006], ["C", 0.9976, 0.3389, 0.5998], ["Si", 0.1668, 0.667, 0.5584], ["Si", 0.3337, 0.0011, 0.5577], ["Si", 0.1653, 0.1661, 0.5591], ["Si", 0.3329, 0.4999, 0.5575], ["Si", 0.4998, 0.8337, 0.5579], ["Si", 0.5, 0.3337, 0.5575], ["Si", 0.6659, 0.6666, 0.5578], ["Si", 0.8337, 0.0015, 0.5588], ["Si", 0.6673, 0.1674, 0.5588], ["Si", 0.8329, 0.5004, 0.5578], ["Si", 0.9994, 0.8339, 0.5582], ["Si", 0.9992, 0.3341, 0.558], ["C", 0.1667, 0.5, 0.5439], ["C", 0.3333, 0.8333, 0.5439], ["C", 0.1667, 1.0, 0.5439], ["C", 0.3333, 0.3333, 0.5439], ["C", 0.5, 0.6667, 0.5439], ["C", 0.5, 0.1667, 0.5439], ["C", 0.6667, 0.5, 0.5439], ["C", 0.8333, 0.8333, 0.5439], ["C", 0.6667, 1.0, 0.5439], ["C", 0.8333, 0.3333, 0.5439], ["C", 0.0, 0.6667, 0.5439], ["C", 0.0, 0.1667, 0.5439], ["Si", 0.1667, 0.5, 0.5015], ["Si", 0.3333, 0.8333, 0.5015], ["Si", 0.1667, 1.0, 0.5015], ["Si", 0.3333, 0.3333, 0.5015], ["Si", 0.5, 0.6667, 0.5015], ["Si", 0.5, 0.1667, 0.5015], ["Si", 0.6667, 0.5, 0.5015], ["Si", 0.8333, 0.8333, 0.5015], ["Si", 0.6667, 1.0, 0.5015], ["Si", 0.8333, 0.3333, 0.5015], ["Si", 0.0, 0.6667, 0.5015], ["Si", 0.0, 0.1667, 0.5015], ["C", 0.1667, 0.6667, 0.4873], ["C", 0.3333, 0.0, 0.4873], ["C", 0.1667, 0.1667, 0.4873], ["C", 0.3333, 0.5, 0.4873], ["C", 0.5, 0.8333, 0.4873], ["C", 0.5, 0.3333, 0.4873], ["C", 0.6667, 0.6667, 0.4873], ["C", 0.8333, 0.0, 0.4873], ["C", 0.6667, 0.1667, 0.4873], ["C", 0.8333, 0.5, 0.4873], ["C", 0.0, 0.8333, 0.4873], ["C", 0.0, 0.3333, 0.4873], ["Si", 0.1667, 0.6667, 0.445], ["Si", 0.3333, 0.0, 0.445], ["Si", 0.1667, 0.1667, 0.445], ["Si", 0.3333, 0.5, 0.445], ["Si", 0.5, 0.8333, 0.445], ["Si", 0.5, 0.3333, 0.445], ["Si", 0.6667, 0.6667, 0.445], ["Si", 0.8333, 0.0, 0.445], ["Si", 0.6667, 0.1667, 0.445], ["Si", 0.8333, 0.5, 0.445], ["Si", 0.0, 0.8333, 0.445], ["Si", 0.0, 0.3333, 0.445], ["C", 1.0, 0.5, 0.431], ["C", 0.1667, 0.8333, 0.431], ["C", 0.0, 0.0, 0.431], ["C", 0.1667, 0.3333, 0.431], ["C", 0.3333, 0.6667, 0.431], ["C", 0.3333, 0.1667, 0.431], ["C", 0.5, 0.5, 0.431], ["C", 0.6667, 0.8333, 0.431], ["C", 0.5, 1.0, 0.431], ["C", 0.6667, 0.3333, 0.431], ["C", 0.8333, 0.6667, 0.431], ["C", 0.8333, 0.1667, 0.431], ["Si", 1.0, 0.5, 0.3886], ["Si", 0.1667, 0.8333, 0.3886], ["Si", 0.0, 0.0, 0.3886], ["Si", 0.1667, 0.3333, 0.3886], ["Si", 0.3333, 0.6667, 0.3886], ["Si", 0.3333, 0.1667, 0.3886], ["Si", 0.5, 0.5, 0.3886], ["Si", 0.6667, 0.8333, 0.3886], ["Si", 0.5, 1.0, 0.3886], ["Si", 0.6667, 0.3333, 0.3886], ["Si", 0.8333, 0.6667, 0.3886], ["Si", 0.8333, 0.1667, 0.3886], ["C", 0.1667, 0.6667, 0.3745], ["C", 0.3333, 0.0, 0.3745], ["C", 0.1667, 0.1667, 0.3745], ["C", 0.3333, 0.5, 0.3745], ["C", 0.5, 0.8333, 0.3745], ["C", 0.5, 0.3333, 0.3745], ["C", 0.6667, 0.6667, 0.3745], ["C", 0.8333, 0.0, 0.3745], ["C", 0.6667, 0.1667, 0.3745], ["C", 0.8333, 0.5, 0.3745], ["C", 0.0, 0.8333, 0.3745], ["C", 0.0, 0.3333, 0.3745], ["H", 0.1667, 0.6667, 0.3505], ["H", 0.3333, 0.0, 0.3505], ["H", 0.1667, 0.1667, 0.3505], ["H", 0.3333, 0.5, 0.3505], ["H", 0.5, 0.8333, 0.3505], ["H", 0.5, 0.3333, 0.3505], ["H", 0.6667, 0.6667, 0.3505], ["H", 0.8333, 0.0, 0.3505], ["H", 0.6667, 0.1667, 0.3505], ["H", 0.8333, 0.5, 0.3505], ["H", 0.0, 0.8333, 0.3505], ["H", 0.0, 0.3333, 0.3505], ["Si", 0.0014, 0.5069, 0.9994], ["Si", 0.1686, 0.8323, 0.0016], ["Si", 0.0032, 0.0053, 0.999], ["Si", 0.1694, 0.3375, 0.0001], ["Si", 0.333, 0.6671, 0.9999], ["Si", 0.3357, 0.165, 0.9982], ["Si", 0.4974, 0.5009, 0.9994], ["Si", 0.6681, 0.839, 0.9982], ["Si", 0.5051, 0.003, 0.0014], ["Si", 0.6728, 0.3404, 0.9986], ["Si", 0.8355, 0.6726, 0.0005], ["Si", 0.8369, 0.1689, 0.0007], ["C", 0.1673, 0.6665, 0.0149], ["C", 0.3365, 0.0007, 0.0145], ["C", 0.1712, 0.1703, 0.0135], ["C", 0.3333, 0.5023, 0.0147], ["C", 0.5006, 0.8342, 0.0139], ["C", 0.5018, 0.3342, 0.0126], ["C", 0.6658, 0.6703, 0.0129], ["C", 0.8354, 0.0021, 0.0143], ["C", 0.6705, 0.1709, 0.0136], ["C", 0.8359, 0.5045, 0.0147], ["C", 0.0038, 0.839, 0.0138], ["C", 0.0011, 0.3379, 0.0134], ["Si", 0.1665, 0.6662, 0.0568], ["Si", 0.3339, 0.0003, 0.0566], ["Si", 0.1678, 0.1673, 0.0559], ["Si", 0.3333, 0.5003, 0.0565], ["Si", 0.5001, 0.8332, 0.0563], ["Si", 0.5002, 0.3335, 0.0556], ["Si", 0.6662, 0.6675, 0.0558], ["Si", 0.8336, 1.0, 0.0563], ["Si", 0.6675, 0.1677, 0.0563], ["Si", 0.8337, 0.5006, 0.0564], ["Si", 0.0006, 0.8346, 0.0562], ["Si", 0.0001, 0.3343, 0.0562], ["C", 0.1667, 0.5, 0.0704], ["C", 0.3333, 0.8333, 0.0704], ["C", 0.1667, 1.0, 0.0704], ["C", 0.3333, 0.3333, 0.0704], ["C", 0.5, 0.6667, 0.0704], ["C", 0.5, 0.1667, 0.0704], ["C", 0.6667, 0.5, 0.0704], ["C", 0.8333, 0.8333, 0.0704], ["C", 0.6667, 1.0, 0.0704], ["C", 0.8333, 0.3333, 0.0704], ["C", 0.0, 0.6667, 0.0704], ["C", 0.0, 0.1667, 0.0704], ["Si", 0.1667, 0.5, 0.1129], ["Si", 0.3333, 0.8333, 0.1129], ["Si", 0.1667, 1.0, 0.1129], ["Si", 0.3333, 0.3333, 0.1129], ["Si", 0.5, 0.6667, 0.1129], ["Si", 0.5, 0.1667, 0.1129], ["Si", 0.6667, 0.5, 0.1129], ["Si", 0.8333, 0.8333, 0.1129], ["Si", 0.6667, 1.0, 0.1129], ["Si", 0.8333, 0.3333, 0.1129], ["Si", 0.0, 0.6667, 0.1129], ["Si", 0.0, 0.1667, 0.1129], ["C", 0.1667, 0.6667, 0.127], ["C", 0.3333, 0.0, 0.127], ["C", 0.1667, 0.1667, 0.127], ["C", 0.3333, 0.5, 0.127], ["C", 0.5, 0.8333, 0.127], ["C", 0.5, 0.3333, 0.127], ["C", 0.6667, 0.6667, 0.127], ["C", 0.8333, 0.0, 0.127], ["C", 0.6667, 0.1667, 0.127], ["C", 0.8333, 0.5, 0.127], ["C", 0.0, 0.8333, 0.127], ["C", 0.0, 0.3333, 0.127], ["Si", 0.1667, 0.6667, 0.1694], ["Si", 0.3333, 0.0, 0.1694], ["Si", 0.1667, 0.1667, 0.1694], ["Si", 0.3333, 0.5, 0.1694], ["Si", 0.5, 0.8333, 0.1694], ["Si", 0.5, 0.3333, 0.1694], ["Si", 0.6667, 0.6667, 0.1694], ["Si", 0.8333, 0.0, 0.1694], ["Si", 0.6667, 0.1667, 0.1694], ["Si", 0.8333, 0.5, 0.1694], ["Si", 0.0, 0.8333, 0.1694], ["Si", 0.0, 0.3333, 0.1694], ["C", 1.0, 0.5, 0.1833], ["C", 0.1667, 0.8333, 0.1833], ["C", 0.0, 0.0, 0.1833], ["C", 0.1667, 0.3333, 0.1833], ["C", 0.3333, 0.6667, 0.1833], ["C", 0.3333, 0.1667, 0.1833], ["C", 0.5, 0.5, 0.1833], ["C", 0.6667, 0.8333, 0.1833], ["C", 0.5, 1.0, 0.1833], ["C", 0.6667, 0.3333, 0.1833], ["C", 0.8333, 0.6667, 0.1833], ["C", 0.8333, 0.1667, 0.1833], ["Si", 1.0, 0.5, 0.2258], ["Si", 0.1667, 0.8333, 0.2258], ["Si", 0.0, 0.0, 0.2258], ["Si", 0.1667, 0.3333, 0.2258], ["Si", 0.3333, 0.6667, 0.2258], ["Si", 0.3333, 0.1667, 0.2258], ["Si", 0.5, 0.5, 0.2258], ["Si", 0.6667, 0.8333, 0.2258], ["Si", 0.5, 1.0, 0.2258], ["Si", 0.6667, 0.3333, 0.2258], ["Si", 0.8333, 0.6667, 0.2258], ["Si", 0.8333, 0.1667, 0.2258], ["C", 0.1667, 0.6667, 0.2399], ["C", 0.3333, 0.0, 0.2399], ["C", 0.1667, 0.1667, 0.2399], ["C", 0.3333, 0.5, 0.2399], ["C", 0.5, 0.8333, 0.2399], ["C", 0.5, 0.3333, 0.2399], ["C", 0.6667, 0.6667, 0.2399], ["C", 0.8333, 0.0, 0.2399], ["C", 0.6667, 0.1667, 0.2399], ["C", 0.8333, 0.5, 0.2399], ["C", 0.0, 0.8333, 0.2399], ["C", 0.0, 0.3333, 0.2399], ["H", 0.1667, 0.6667, 0.2639], ["H", 0.3333, 0.0, 0.2639], ["H", 0.1667, 0.1667, 0.2639], ["H", 0.3333, 0.5, 0.2639], ["H", 0.5, 0.8333, 0.2639], ["H", 0.5, 0.3333, 0.2639], ["H", 0.6667, 0.6667, 0.2639], ["H", 0.8333, 0.0, 0.2639], ["H", 0.6667, 0.1667, 0.2639], ["H", 0.8333, 0.5, 0.2639], ["H", 0.0, 0.8333, 0.2639], ["H", 0.0, 0.3333, 0.2639], ["O", 0.8621, 0.2023, 0.6529], ["Ti", 0.2985, 0.3798, 0.7336], ["O", 0.0483, 0.9108, 0.7521], ["O", 0.1514, 0.3622, 0.6502], ["O", 0.6044, 0.4496, 0.8651], ["O", 0.276, 0.3153, 0.9129], ["O", 0.2112, 0.2177, 0.7541], ["Al", 0.0112, 0.1763, 0.9467], ["O", 0.9743, 0.5026, 0.6515], ["Al", 0.6423, 0.6064, 0.7236], ["O", 0.5163, 0.1832, 0.6996], ["O", 0.6648, 0.8644, 0.9623], ["Al", 0.7585, 0.9369, 0.7918], ["O", 0.4006, 0.5909, 0.7118], ["O", 0.3174, 0.6556, 0.9633], ["O", 0.3157, 0.8713, 0.918], ["O", 0.2183, 0.5487, 0.9147], ["Al", 0.3423, 0.9841, 0.9486], ["O", 0.6875, 0.8456, 0.7595], ["Al", 0.1018, 0.9667, 0.8384], ["Ti", 0.6357, 0.4463, 0.7752], ["O", 0.3184, 0.4278, 0.8601], ["O", 0.7733, 0.6159, 0.7523], ["Al", 0.1831, 0.6736, 0.9394], ["O", 0.1634, 0.3441, 0.8106], ["Al", 0.0977, 0.4456, 0.7902], ["Ti", 0.356, 0.4996, 0.9328], ["O", 0.1417, 0.4115, 0.7024], ["Ti", 0.5668, 0.0416, 0.846], ["O", 0.7886, 0.559, 0.9109], ["O", 0.113, 0.6046, 0.8078], ["Al", 0.6507, 0.5816, 0.8945], ["O", 0.1046, 0.6711, 0.7477], ["O", 0.7082, 0.0631, 0.9072], ["O", 0.3499, 0.6475, 0.6499], ["O", 0.8468, 0.3749, 0.6978], ["O", 0.0565, 0.6501, 0.9068], ["O", 0.738, 0.8274, 0.8234], ["O", 0.9619, 0.9611, 0.6536], ["O", 0.3357, 0.1341, 0.9622], ["Ti", 0.1613, 0.28, 0.8819], ["Ti", 0.4325, 0.9989, 0.7289], ["Al", 0.9894, 0.3588, 0.6743], ["O", 0.0038, 0.5324, 0.9617], ["O", 0.3671, 0.1837, 0.6511], ["O", 0.5139, 0.0106, 0.9632], ["Ti", 0.9751, 0.7291, 0.7417], ["O", 0.5602, 0.8758, 0.8583], ["Al", 0.3834, 0.0483, 0.6703], ["O", 0.3816, 0.629, 0.8136], ["O", 0.2352, 0.7075, 0.8612], ["O", 0.4168, 0.03, 0.8657], ["O", 0.6629, 0.3651, 0.651], ["O", 0.4004, 0.063, 0.762], ["Al", 0.9915, 0.1893, 0.8235], ["Al", 0.6736, 0.0152, 0.9443], ["O", 0.0048, 0.0248, 0.9628], ["O", 0.9902, 0.1856, 0.9081], ["Al", 0.9648, 0.6326, 0.819], ["Al", 0.3919, 0.0654, 0.801], ["O", 0.3496, 0.3395, 0.6965], ["Al", 0.1121, 0.0607, 0.776], ["O", 0.5085, 0.4279, 0.8039], ["O", 0.6447, 0.0586, 0.7237], ["O", 0.5041, 0.4659, 0.747], ["O", 0.0071, 0.809, 0.8165], ["O", 0.0966, 0.1278, 0.8516], ["O", 0.2776, 0.9444, 0.7018], ["Al", 0.135, 0.7837, 0.6843], ["O", 0.4719, 0.4769, 0.6504], ["Ti", 0.7347, 0.8818, 0.8595], ["O", 0.6883, 0.3, 0.757], ["Ti", 0.2387, 0.6241, 0.7267], ["O", 0.7904, 0.4891, 0.8047], ["O", 0.5752, 0.2089, 0.8142], ["O", 0.204, 0.4802, 0.7576], ["Ti", 0.3197, 0.4977, 0.675], ["O", 0.2296, 0.0689, 0.8075], ["O", 0.8433, 0.0877, 0.8517], ["Al", 0.5038, 0.3508, 0.6753], ["O", 0.9181, 0.303, 0.7989], ["O", 0.1871, 0.8693, 0.6498], ["O", 0.9586, 0.0573, 0.7945], ["O", 0.3882, 0.9109, 0.8153], ["O", 0.1868, 0.6592, 0.6917], ["Al", 0.9369, 0.6975, 0.8864], ["O", 0.6598, 0.4922, 0.6967], ["Al", 0.8171, 0.5103, 0.675], ["Ti", 0.7076, 0.3948, 0.8454], ["O", 0.508, 0.5946, 0.9086], ["O", 0.4896, 0.9978, 0.6506], ["O", 0.0281, 0.3666, 0.8703], ["O", 0.7926, 0.7573, 0.88], ["O", 0.1563, 0.334, 0.9633], ["Al", 0.6185, 0.8736, 0.7276], ["O", 0.9009, 0.5637, 0.8559], ["O", 0.6811, 0.0469, 0.8003], ["O", 0.8196, 0.6645, 0.6511], ["O", 0.1886, 0.8268, 0.9649], ["O", 0.4227, 0.8189, 0.7324], ["Al", 0.6939, 0.2468, 0.7174], ["O", 0.1037, 0.8754, 0.8728], ["O", 0.8414, 0.6725, 0.9646], ["O", 0.8405, 0.1607, 0.9629], ["O", 0.4702, 0.4932, 0.9636], ["O", 0.7036, 0.7798, 0.7051], ["O", 0.6646, 0.8266, 0.6496], ["Al", 0.7292, 0.2238, 0.7901], ["Al", 0.1181, 0.5507, 0.8835], ["Al", 0.2673, 0.87, 0.881], ["O", 0.6992, 0.3593, 0.9625], ["Al", 0.295, 0.7253, 0.8235], ["O", 0.9579, 0.7073, 0.6993], ["Ti", 0.3614, 0.4579, 0.822], ["Al", 0.7991, 0.8149, 0.669], ["O", 0.7235, 0.2441, 0.863], ["Al", 0.8333, 0.524, 0.9468], ["Al", 0.8505, 0.1961, 0.8847]]}, "structure_after_r2scan": {"lattice_angstrom": [[9.228, 5.328, 0.0], [-9.228, 5.328, 0.0], [0.0, 0.0, 44.604]], "sites_fractional": [["Si", 0.9955, 0.5011, 0.6142], ["Si", 0.1682, 0.8378, 0.6134], ["Si", 0.9905, 0.9922, 0.6175], ["Si", 0.1613, 0.3352, 0.6135], ["Si", 0.3358, 0.6637, 0.6143], ["Si", 0.3358, 0.1688, 0.6138], ["Si", 0.4951, 0.4969, 0.6133], ["Si", 0.6634, 0.8333, 0.614], ["Si", 0.4993, 0.998, 0.6146], ["Si", 0.6646, 0.335, 0.6143], ["Si", 0.8289, 0.6646, 0.6136], ["Si", 0.836, 0.1703, 0.6168], ["C", 0.1669, 0.6674, 0.6019], ["C", 0.3339, 0.0022, 0.5996], ["C", 0.1626, 0.164, 0.6034], ["C", 0.3306, 0.497, 0.5991], ["C", 0.4978, 0.8324, 0.6001], ["C", 0.4991, 0.3335, 0.5995], ["C", 0.663, 0.6648, 0.6001], ["C", 0.8321, 0.0019, 0.6012], ["C", 0.6669, 0.1676, 0.6019], ["C", 0.8309, 0.5003, 0.5999], ["C", 0.9978, 0.8318, 0.6007], ["C", 0.9972, 0.3358, 0.5998], ["Si", 0.1668, 0.6665, 0.5584], ["Si", 0.3337, 0.0006, 0.5577], ["Si", 0.1652, 0.1654, 0.5589], ["Si", 0.3329, 0.4995, 0.5574], ["Si", 0.4997, 0.8332, 0.558], ["Si", 0.4999, 0.3332, 0.5575], ["Si", 0.6659, 0.6661, 0.5579], ["Si", 0.8335, 0.0009, 0.5587], ["Si", 0.6671, 0.1667, 0.5587], ["Si", 0.8328, 0.4999, 0.5577], ["Si", 0.9993, 0.8333, 0.5582], ["Si", 0.9991, 0.3336, 0.5579], ["C", 0.1667, 0.5, 0.5439], ["C", 0.3333, 0.8333, 0.5439], ["C", 0.1667, 1.0, 0.5439], ["C", 0.3333, 0.3333, 0.5439], ["C", 0.5, 0.6667, 0.5439], ["C", 0.5, 0.1667, 0.5439], ["C", 0.6667, 0.5, 0.5439], ["C", 0.8333, 0.8333, 0.5439], ["C", 0.6667, 1.0, 0.5439], ["C", 0.8333, 0.3333, 0.5439], ["C", 0.0, 0.6667, 0.5439], ["C", 0.0, 0.1667, 0.5439], ["Si", 0.1667, 0.5, 0.5015], ["Si", 0.3333, 0.8333, 0.5015], ["Si", 0.1667, 1.0, 0.5015], ["Si", 0.3333, 0.3333, 0.5015], ["Si", 0.5, 0.6667, 0.5015], ["Si", 0.5, 0.1667, 0.5015], ["Si", 0.6667, 0.5, 0.5015], ["Si", 0.8333, 0.8333, 0.5015], ["Si", 0.6667, 1.0, 0.5015], ["Si", 0.8333, 0.3333, 0.5015], ["Si", 0.0, 0.6667, 0.5015], ["Si", 0.0, 0.1667, 0.5015], ["C", 0.1667, 0.6667, 0.4873], ["C", 0.3333, 0.0, 0.4873], ["C", 0.1667, 0.1667, 0.4873], ["C", 0.3333, 0.5, 0.4873], ["C", 0.5, 0.8333, 0.4873], ["C", 0.5, 0.3333, 0.4873], ["C", 0.6667, 0.6667, 0.4873], ["C", 0.8333, 0.0, 0.4873], ["C", 0.6667, 0.1667, 0.4873], ["C", 0.8333, 0.5, 0.4873], ["C", 0.0, 0.8333, 0.4873], ["C", 0.0, 0.3333, 0.4873], ["Si", 0.1667, 0.6667, 0.445], ["Si", 0.3333, 0.0, 0.445], ["Si", 0.1667, 0.1667, 0.445], ["Si", 0.3333, 0.5, 0.445], ["Si", 0.5, 0.8333, 0.445], ["Si", 0.5, 0.3333, 0.445], ["Si", 0.6667, 0.6667, 0.445], ["Si", 0.8333, 0.0, 0.445], ["Si", 0.6667, 0.1667, 0.445], ["Si", 0.8333, 0.5, 0.445], ["Si", 0.0, 0.8333, 0.445], ["Si", 0.0, 0.3333, 0.445], ["C", 1.0, 0.5, 0.431], ["C", 0.1667, 0.8333, 0.431], ["C", 0.0, 0.0, 0.431], ["C", 0.1667, 0.3333, 0.431], ["C", 0.3333, 0.6667, 0.431], ["C", 0.3333, 0.1667, 0.431], ["C", 0.5, 0.5, 0.431], ["C", 0.6667, 0.8333, 0.431], ["C", 0.5, 1.0, 0.431], ["C", 0.6667, 0.3333, 0.431], ["C", 0.8333, 0.6667, 0.431], ["C", 0.8333, 0.1667, 0.431], ["Si", 1.0, 0.5, 0.3886], ["Si", 0.1667, 0.8333, 0.3886], ["Si", 0.0, 0.0, 0.3886], ["Si", 0.1667, 0.3333, 0.3886], ["Si", 0.3333, 0.6667, 0.3886], ["Si", 0.3333, 0.1667, 0.3886], ["Si", 0.5, 0.5, 0.3886], ["Si", 0.6667, 0.8333, 0.3886], ["Si", 0.5, 1.0, 0.3886], ["Si", 0.6667, 0.3333, 0.3886], ["Si", 0.8333, 0.6667, 0.3886], ["Si", 0.8333, 0.1667, 0.3886], ["C", 0.1667, 0.6667, 0.3745], ["C", 0.3333, 0.0, 0.3745], ["C", 0.1667, 0.1667, 0.3745], ["C", 0.3333, 0.5, 0.3745], ["C", 0.5, 0.8333, 0.3745], ["C", 0.5, 0.3333, 0.3745], ["C", 0.6667, 0.6667, 0.3745], ["C", 0.8333, 0.0, 0.3745], ["C", 0.6667, 0.1667, 0.3745], ["C", 0.8333, 0.5, 0.3745], ["C", 0.0, 0.8333, 0.3745], ["C", 0.0, 0.3333, 0.3745], ["H", 0.1667, 0.6667, 0.3505], ["H", 0.3333, 0.0, 0.3505], ["H", 0.1667, 0.1667, 0.3505], ["H", 0.3333, 0.5, 0.3505], ["H", 0.5, 0.8333, 0.3505], ["H", 0.5, 0.3333, 0.3505], ["H", 0.6667, 0.6667, 0.3505], ["H", 0.8333, 0.0, 0.3505], ["H", 0.6667, 0.1667, 0.3505], ["H", 0.8333, 0.5, 0.3505], ["H", 0.0, 0.8333, 0.3505], ["H", 0.0, 0.3333, 0.3505], ["Si", 0.0012, 0.5037, 0.9998], ["Si", 0.1676, 0.8291, 0.0017], ["Si", 0.0025, 0.0016, 0.9993], ["Si", 0.1687, 0.3336, 0.0], ["Si", 0.3328, 0.6639, 0.0002], ["Si", 0.3349, 0.1613, 0.9981], ["Si", 0.497, 0.4976, 0.9999], ["Si", 0.6675, 0.8361, 0.9985], ["Si", 0.5043, 0.9999, 0.0015], ["Si", 0.6717, 0.3366, 0.999], ["Si", 0.8343, 0.6691, 0.0003], ["Si", 0.8362, 0.1658, 0.0008], ["C", 0.1672, 0.664, 0.0149], ["C", 0.3356, 0.9979, 0.0144], ["C", 0.1709, 0.1674, 0.0134], ["C", 0.3328, 0.499, 0.0146], ["C", 0.4999, 0.8317, 0.014], ["C", 0.5011, 0.3311, 0.0125], ["C", 0.6654, 0.6675, 0.0128], ["C", 0.835, 0.9994, 0.0144], ["C", 0.6699, 0.168, 0.0136], ["C", 0.8354, 0.5017, 0.0146], ["C", 0.0026, 0.8353, 0.0137], ["C", 0.001, 0.335, 0.0132], ["Si", 0.1664, 0.6657, 0.0568], ["Si", 0.3337, 0.9997, 0.0566], ["Si", 0.1679, 0.1669, 0.0559], ["Si", 0.3329, 0.4996, 0.0565], ["Si", 0.4998, 0.8326, 0.0563], ["Si", 0.4999, 0.3327, 0.0556], ["Si", 0.6662, 0.667, 0.0558], ["Si", 0.8335, 0.9995, 0.0563], ["Si", 0.6674, 0.1671, 0.0564], ["Si", 0.8337, 0.5002, 0.0564], ["Si", 0.0004, 0.834, 0.0562], ["Si", 1.0, 0.3337, 0.0562], ["C", 0.1667, 0.5, 0.0704], ["C", 0.3333, 0.8333, 0.0704], ["C", 0.1667, 1.0, 0.0704], ["C", 0.3333, 0.3333, 0.0704], ["C", 0.5, 0.6667, 0.0704], ["C", 0.5, 0.1667, 0.0704], ["C", 0.6667, 0.5, 0.0704], ["C", 0.8333, 0.8333, 0.0704], ["C", 0.6667, 1.0, 0.0704], ["C", 0.8333, 0.3333, 0.0704], ["C", 0.0, 0.6667, 0.0704], ["C", 0.0, 0.1667, 0.0704], ["Si", 0.1667, 0.5, 0.1129], ["Si", 0.3333, 0.8333, 0.1129], ["Si", 0.1667, 1.0, 0.1129], ["Si", 0.3333, 0.3333, 0.1129], ["Si", 0.5, 0.6667, 0.1129], ["Si", 0.5, 0.1667, 0.1129], ["Si", 0.6667, 0.5, 0.1129], ["Si", 0.8333, 0.8333, 0.1129], ["Si", 0.6667, 1.0, 0.1129], ["Si", 0.8333, 0.3333, 0.1129], ["Si", 0.0, 0.6667, 0.1129], ["Si", 0.0, 0.1667, 0.1129], ["C", 0.1667, 0.6667, 0.127], ["C", 0.3333, 0.0, 0.127], ["C", 0.1667, 0.1667, 0.127], ["C", 0.3333, 0.5, 0.127], ["C", 0.5, 0.8333, 0.127], ["C", 0.5, 0.3333, 0.127], ["C", 0.6667, 0.6667, 0.127], ["C", 0.8333, 0.0, 0.127], ["C", 0.6667, 0.1667, 0.127], ["C", 0.8333, 0.5, 0.127], ["C", 0.0, 0.8333, 0.127], ["C", 0.0, 0.3333, 0.127], ["Si", 0.1667, 0.6667, 0.1694], ["Si", 0.3333, 0.0, 0.1694], ["Si", 0.1667, 0.1667, 0.1694], ["Si", 0.3333, 0.5, 0.1694], ["Si", 0.5, 0.8333, 0.1694], ["Si", 0.5, 0.3333, 0.1694], ["Si", 0.6667, 0.6667, 0.1694], ["Si", 0.8333, 0.0, 0.1694], ["Si", 0.6667, 0.1667, 0.1694], ["Si", 0.8333, 0.5, 0.1694], ["Si", 0.0, 0.8333, 0.1694], ["Si", 0.0, 0.3333, 0.1694], ["C", 1.0, 0.5, 0.1833], ["C", 0.1667, 0.8333, 0.1833], ["C", 0.0, 0.0, 0.1833], ["C", 0.1667, 0.3333, 0.1833], ["C", 0.3333, 0.6667, 0.1833], ["C", 0.3333, 0.1667, 0.1833], ["C", 0.5, 0.5, 0.1833], ["C", 0.6667, 0.8333, 0.1833], ["C", 0.5, 1.0, 0.1833], ["C", 0.6667, 0.3333, 0.1833], ["C", 0.8333, 0.6667, 0.1833], ["C", 0.8333, 0.1667, 0.1833], ["Si", 1.0, 0.5, 0.2258], ["Si", 0.1667, 0.8333, 0.2258], ["Si", 0.0, 0.0, 0.2258], ["Si", 0.1667, 0.3333, 0.2258], ["Si", 0.3333, 0.6667, 0.2258], ["Si", 0.3333, 0.1667, 0.2258], ["Si", 0.5, 0.5, 0.2258], ["Si", 0.6667, 0.8333, 0.2258], ["Si", 0.5, 1.0, 0.2258], ["Si", 0.6667, 0.3333, 0.2258], ["Si", 0.8333, 0.6667, 0.2258], ["Si", 0.8333, 0.1667, 0.2258], ["C", 0.1667, 0.6667, 0.2399], ["C", 0.3333, 0.0, 0.2399], ["C", 0.1667, 0.1667, 0.2399], ["C", 0.3333, 0.5, 0.2399], ["C", 0.5, 0.8333, 0.2399], ["C", 0.5, 0.3333, 0.2399], ["C", 0.6667, 0.6667, 0.2399], ["C", 0.8333, 0.0, 0.2399], ["C", 0.6667, 0.1667, 0.2399], ["C", 0.8333, 0.5, 0.2399], ["C", 0.0, 0.8333, 0.2399], ["C", 0.0, 0.3333, 0.2399], ["H", 0.1667, 0.6667, 0.2639], ["H", 0.3333, 0.0, 0.2639], ["H", 0.1667, 0.1667, 0.2639], ["H", 0.3333, 0.5, 0.2639], ["H", 0.5, 0.8333, 0.2639], ["H", 0.5, 0.3333, 0.2639], ["H", 0.6667, 0.6667, 0.2639], ["H", 0.8333, 0.0, 0.2639], ["H", 0.6667, 0.1667, 0.2639], ["H", 0.8333, 0.5, 0.2639], ["H", 0.0, 0.8333, 0.2639], ["H", 0.0, 0.3333, 0.2639], ["O", 0.8616, 0.1958, 0.6528], ["Ti", 0.3025, 0.3671, 0.734], ["O", 0.049, 0.8921, 0.7514], ["O", 0.1511, 0.3552, 0.6502], ["O", 0.6031, 0.4277, 0.8653], ["O", 0.274, 0.3028, 0.9126], ["O", 0.214, 0.2023, 0.7541], ["Al", 0.0091, 0.168, 0.9468], ["O", 0.9736, 0.4974, 0.6517], ["Al", 0.645, 0.5987, 0.7241], ["O", 0.5152, 0.1704, 0.6995], ["O", 0.6633, 0.8596, 0.9625], ["Al", 0.7537, 0.9132, 0.7903], ["O", 0.3982, 0.5771, 0.7119], ["O", 0.3171, 0.6493, 0.9635], ["O", 0.3138, 0.861, 0.9183], ["O", 0.2209, 0.5399, 0.9153], ["Al", 0.3407, 0.9774, 0.9486], ["O", 0.6761, 0.817, 0.7585], ["Al", 0.1013, 0.9465, 0.8377], ["Ti", 0.6334, 0.4269, 0.7749], ["O", 0.3159, 0.4076, 0.859], ["O", 0.7728, 0.5991, 0.7526], ["Al", 0.1831, 0.6663, 0.94], ["O", 0.1576, 0.3223, 0.8103], ["Al", 0.0932, 0.4236, 0.7895], ["Ti", 0.3556, 0.4892, 0.9333], ["O", 0.1387, 0.4059, 0.702], ["Ti", 0.5609, 0.0219, 0.8458], ["O", 0.7893, 0.5447, 0.9109], ["O", 0.1098, 0.5819, 0.808], ["Al", 0.6481, 0.5618, 0.8942], ["O", 0.0997, 0.6483, 0.7481], ["O", 0.706, 0.0571, 0.9075], ["O", 0.3485, 0.6399, 0.6502], ["O", 0.8452, 0.3653, 0.6979], ["O", 0.0598, 0.6388, 0.9059], ["O", 0.7339, 0.8045, 0.822], ["O", 0.9611, 0.9563, 0.6536], ["O", 0.3346, 0.1281, 0.9621], ["Ti", 0.1593, 0.2602, 0.8819], ["Ti", 0.432, 0.9852, 0.7274], ["Al", 0.9875, 0.3521, 0.6738], ["O", 0.0037, 0.5278, 0.9617], ["O", 0.3665, 0.1774, 0.6512], ["O", 0.5128, 0.0062, 0.9631], ["Ti", 0.9736, 0.709, 0.7418], ["O", 0.5617, 0.8596, 0.8581], ["Al", 0.3741, 0.0349, 0.6694], ["O", 0.3792, 0.6077, 0.8132], ["O", 0.237, 0.6897, 0.8611], ["O", 0.4111, 0.0088, 0.8652], ["O", 0.6628, 0.3597, 0.6511], ["O", 0.3984, 0.0423, 0.7612], ["Al", 0.989, 0.1644, 0.8225], ["Al", 0.6719, 0.0097, 0.9447], ["O", 0.0044, 0.0186, 0.9631], ["O", 0.988, 0.1655, 0.9078], ["Al", 0.9623, 0.6115, 0.8185], ["Al", 0.3889, 0.043, 0.8], ["O", 0.3495, 0.3292, 0.6965], ["Al", 0.1123, 0.0421, 0.7751], ["O", 0.5048, 0.4011, 0.8037], ["O", 0.6467, 0.0451, 0.7231], ["O", 0.5051, 0.4565, 0.7473], ["O", 0.005, 0.788, 0.8162], ["O", 0.0969, 0.1073, 0.8507], ["O", 0.2733, 0.9349, 0.7018], ["Al", 0.1327, 0.7745, 0.684], ["O", 0.4718, 0.4707, 0.6505], ["Ti", 0.7339, 0.8613, 0.8579], ["O", 0.6859, 0.2829, 0.7567], ["Ti", 0.2358, 0.6061, 0.7259], ["O", 0.7872, 0.4701, 0.8045], ["O", 0.5715, 0.1836, 0.8133], ["O", 0.2043, 0.4619, 0.7574], ["Ti", 0.319, 0.4876, 0.6742], ["O", 0.2273, 0.047, 0.8066], ["O", 0.8457, 0.0673, 0.8515], ["Al", 0.5044, 0.3424, 0.6748], ["O", 0.9136, 0.2809, 0.7978], ["O", 0.1875, 0.8654, 0.6501], ["O", 0.955, 0.0339, 0.7932], ["O", 0.385, 0.8892, 0.8148], ["O", 0.1898, 0.6549, 0.692], ["Al", 0.9348, 0.6791, 0.8857], ["O", 0.6578, 0.4823, 0.6971], ["Al", 0.8164, 0.5029, 0.6751], ["Ti", 0.7064, 0.3752, 0.8447], ["O", 0.5055, 0.5765, 0.9079], ["O", 0.4873, 0.9908, 0.6508], ["O", 0.028, 0.3509, 0.8713], ["O", 0.7885, 0.7358, 0.8786], ["O", 0.1558, 0.3276, 0.9629], ["Al", 0.6161, 0.8592, 0.7266], ["O", 0.8976, 0.5437, 0.8555], ["O", 0.6795, 0.0239, 0.7993], ["O", 0.8189, 0.6591, 0.6513], ["O", 0.1879, 0.8211, 0.9649], ["O", 0.4223, 0.8066, 0.7313], ["Al", 0.6923, 0.2323, 0.7167], ["O", 0.1001, 0.8554, 0.8721], ["O", 0.8384, 0.665, 0.9644], ["O", 0.8401, 0.1559, 0.9627], ["O", 0.4691, 0.4859, 0.9638], ["O", 0.7063, 0.7706, 0.7046], ["O", 0.6636, 0.8232, 0.6498], ["Al", 0.725, 0.1996, 0.7892], ["Al", 0.1202, 0.5349, 0.8839], ["Al", 0.2617, 0.8489, 0.8813], ["O", 0.6972, 0.3523, 0.9628], ["Al", 0.2921, 0.7037, 0.8232], ["O", 0.9563, 0.6896, 0.6995], ["Ti", 0.356, 0.4348, 0.8209], ["Al", 0.7982, 0.8097, 0.6683], ["O", 0.7228, 0.2227, 0.8611], ["Al", 0.8316, 0.5159, 0.9476], ["Al", 0.8495, 0.1775, 0.8841]]}, "definitions": "The barrier for holes is the channel's valence edge less the insulator's, and that for electrons is the insulator's conduction edge less the channel's. By our own rule, the glass's valence edge passes over one filled level for every 20 anions, which in oxides usually puts it 0.2 to 0.7 eV under the highest, and with nitrogen can put it further. Its conduction edge passes over up to as many empty levels that are spread over fewer than ten atoms.", "run_times": ["r²SCAN and HSE06 on the channel's crystal (8 atoms): 8 s on 16 vCPUs (Intel Xeon).", "melt, quench and vibrations of the glass with PET-MAD, 6 runs (114 atoms): 2,612 to 3,048 s each on 4 vCPUs (AMD EPYC).", "r²SCAN relaxation of the glass in the DFT code, 6 runs (114 atoms): 104 to 600 s each on 16 vCPUs (AMD EPYC, Intel Xeon).", "levels of the glass in the DFT code, once with HSE06 and twice with dielectric-dependent PBE0, 6 runs (114 atoms): 201 to 953 s each on 16 vCPUs (AMD EPYC).", "melt and quench of the insulator on the channel with PET-MAD, 10 runs (286 atoms): 925 to 2,164 s each on 16 vCPUs (AMD EPYC, Intel Xeon).", "r²SCAN relaxation of the stack in the DFT code, 10 runs (382 atoms): 219 to 510 s each on 16 vCPUs (Intel Xeon)."]}